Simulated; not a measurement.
{"formula": "BaMg3Zn", "space_group": "P6_3/mmc", "property": "Bader charges", "method": {"name": "r²SCAN, with Bader's analysis of the density", "program": "our DFT code", "known_error": "In our tests on over 100 crystals, our DFT code's and VASP's mean charges of an element differed by 0.01 e in the median, and by about 0.3 e at most, in perchlorates, where our DFT code's match a calculation with all the electrons."}, "notes": ["A Bader charge is not an oxidation state: in a salt it's usually smaller, and in an alloy it also counts how the atoms share the space.", "Our own script averages the atoms' charges, and gives any maximum of the density on a bond between two like atoms of a non-metal or metalloid to those atoms.", "Electrons between the atoms, as in an electride, count as an atom's unless the density has a maximum there."], "structure": {"cell": {"a": 7.229, "c": 6.143}, "sites": [["Ba", "2c", "1/3", "2/3", 0.25], ["Mg", "6h", 0.8194, 0.6388, 0.25], ["Zn", "2a", 0, 0, 0]], "relaxed_in": "r²SCAN", "starting_structure": "a calculated one from the Alexandria database"}, "values": {"mean_charges_e": {"Ba": 0.92, "Mg": 0.47, "Zn": -2.33}, "mean_basin_volumes_Å3": {"Ba": 32.3, "Mg": 21.3, "Zn": 42.9}}, "ground_state": {"method": "r²SCAN", "program": "our DFT code", "energy_above_hull_meV_per_atom": 102, "magnetic_order": "none"}, "run_times": {"this_property": ["Our DFT code, r²SCAN single point with Bader charges (10 atoms, 392 k-points): 27 s on 4 vCPUs (Intel Xeon)."]}}